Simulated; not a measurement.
{"series": "The Si vacancy on NiSi (MnP type)", "what_changes": "the face", "about": "These values are gathered from the members' own records, and the series may have further members that aren't given here. A pair of members is compared in the methods that have both. The methods disagree on it if two put it in opposite orders, each by more than any stated margin, and it's otherwise too close to tell if one is within that margin. Signs are counted likewise. A percentage is null where the mean size is within the margin. Agreement between methods doesn't show that they're right.", "quantities": [{"quantity": "its migration barrier in the easiest direction, in eV", "methods_and_checks": ["Plane-wave DFT, on the structures of each member's meta-GGA, which began from a learned potential's search. PBEsol and RPBE are single points. A migration barrier is the highest saddle of the lowest route found on which the defect advances without end, over the lowest form that has the same atoms, which needn't lie on that route. The faces are bare and relaxed, and are ideal cuts unless a note says otherwise. A plane's energy here is the mean of an ideal cut's two sides, so a single face of another plane can be lower. This method missed its lab check. The main method differed from 11 measured barriers of a metal's own adatom, on faces of Al, Cu, Ir, Rh and W, by 22% on average (9 too high), and gave no value for 1 more. Our limit for passing is 20%. Vacancies, formation energies and compounds' faces are unchecked."], "members": [{"note": "Its cell has 192 sites. In r²SCAN the Si vacancy on (010) rests at 0 K as 2 × Si vacancy, Si on Ni's site and Ni adatom, which is 0.24 eV lower, and its barrier counts from there. From the route's own lowest form its barrier is 0.70 eV in r²SCAN. Its lowest form, or one on its route, disturbs atoms half a cell apart, and so feels its own image. A larger cell could change its energies by more than in our tests. No wider cell was run, for its cost. In r²SCAN the Ni adatom on (010) forms for under 0.15 eV, so in equilibrium this face wouldn't stay as it was cut. In r²SCAN the Si adatom on (010) forms for under 0.15 eV, so in equilibrium this face wouldn't stay as it was cut.", "r²SCAN": 1.02, "PBEsol": 0.95, "RPBE": 0.86}, {"note": "Its cell has 208 sites.", "r²SCAN": 1.48, "PBEsol": 1.32, "RPBE": 1.31}, {"note": "Its cell has 80 sites. Its face's top atoms have shifted, to a form that DFT puts under the ideal cut. The potential's search left paths untried or unsettled that might be lower across [010]. In r²SCAN the Ni vacancy on (101) forms for under 0.15 eV, so in equilibrium this face wouldn't stay in this form. In r²SCAN the Si adatom on (101) forms for under 0.15 eV, so in equilibrium this face wouldn't stay in this form.", "r²SCAN": 0.26, "PBEsol": 0.28, "RPBE": 0.26}]}, {"quantity": "its activation energy in the easiest direction, with its effective formation from the bulk at the exact composition, in eV", "methods_and_checks": ["Plane-wave DFT, on the structures of each member's meta-GGA, which began from a learned potential's search. PBEsol and RPBE are single points. A migration barrier is the highest saddle of the lowest route found on which the defect advances without end, over the lowest form that has the same atoms, which needn't lie on that route. The faces are bare and relaxed, and are ideal cuts unless a note says otherwise. A plane's energy here is the mean of an ideal cut's two sides, so a single face of another plane can be lower. This method missed its lab check. The main method differed from 11 measured barriers of a metal's own adatom, on faces of Al, Cu, Ir, Rh and W, by 22% on average (9 too high), and gave no value for 1 more. Our limit for passing is 20%. Vacancies, formation energies and compounds' faces are unchecked."], "members": [{"note": "Its cell has 192 sites. In r²SCAN the Si vacancy on (010) rests at 0 K as 2 × Si vacancy, Si on Ni's site and Ni adatom, which is 0.24 eV lower, and its barrier counts from there. From the route's own lowest form its barrier is 0.70 eV in r²SCAN. Its lowest form, or one on its route, disturbs atoms half a cell apart, and so feels its own image. A larger cell could change its energies by more than in our tests. No wider cell was run, for its cost. In r²SCAN the Ni adatom on (010) forms for under 0.15 eV, so in equilibrium this face wouldn't stay as it was cut. In r²SCAN the Si adatom on (010) forms for under 0.15 eV, so in equilibrium this face wouldn't stay as it was cut.", "r²SCAN": 1.63, "PBEsol": 1.64, "RPBE": 1.32}, {"note": "Its cell has 208 sites.", "r²SCAN": 2.07, "PBEsol": 1.97, "RPBE": 1.78}, {"note": "Its cell has 80 sites. Its face's top atoms have shifted, to a form that DFT puts under the ideal cut. The potential's search left paths untried or unsettled that might be lower across [010]. In r²SCAN the Ni vacancy on (101) forms for under 0.15 eV, so in equilibrium this face wouldn't stay in this form. In r²SCAN the Si adatom on (101) forms for under 0.15 eV, so in equilibrium this face wouldn't stay in this form.", "r²SCAN": 0.91, "PBEsol": 0.97, "RPBE": 0.76}]}]}